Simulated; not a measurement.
{"title": "The residual resistivity of RuSi (CsCl type) with vacancies on sites of Si, 6.1 for each 100 of all its sites, which is 12% of its Si sites", "composition, at.%": {"Si": 46.7, "Ru": 53.3}, "the perfect crystal": "RuSi (CsCl type), Pm-3m (221)", "series": ["The residual resistivity of RuSi (CsCl type) with vacancies on sites of Si", "The residual resistivity of RuSi (CsCl type) with defects, about 6 for each 100 of all the crystal's sites", "The residual resistivity of silicides with vacancies on sites of Si, about 6 for each 100 of all the crystal's sites"], "method": "The Kubo–Greenwood formula, summed by our own script on the levels and velocities of plane-wave PAW DFT in VASP 6.6.1, in r²SCAN, PBEsol and LDA, all on structures that PBEsol relaxed at 400 eV on 2×2×2 k-points. Each method has one self-consistent run on each cell, on 8 other inequivalent k-points, at 400 eV, with a Gaussian smearing of 0.1 eV and the PBE PAW datasets Si and Ru. The runs have no spin, and no moments were tried. A periodic cell conducts perfectly by itself, so each one's conductivity, as a mean over directions, was summed with an added scattering rate η of 0.1 to 0.5 eV (a Lorentzian's half width), and fitted to 1/(ρ + aη) + cη. The result is the cells' mean ρ, and the extrapolation is our own. The atoms are at rest, so it leaves out phonons, as well as grain boundaries, surfaces, spin–orbit coupling and localisation beyond the cell.", "structures found by": "Three supercells of different shapes each had 106 Si and 106 Ru sites. In each, 13 random Si atoms were taken out. Each cell was shaken and relaxed on the learned potential PET-MAD, and PBEsol then relaxed its atoms and its cell. The disorder is frozen in, and wasn't annealed. We didn't calculate whether the crystal would hold so much, or would hold it in this form, so a real film may instead have other defects, clusters or a second phase.", "our tests": "We compared about 680 of our results with about 3 defects for each 100 sites, in PBEsol, with the dilute limit by another method and program, which they needn't match exactly. In hosts with ample carriers, about 530 defects with no spin gave a median of 0.99 times that limit, with four fifths between 0.78 and 1.22 times, and all between 0.3 and 2.5. Another 70 weak scatterers, whose limit is under 5 µΩ·cm, gave 0.8 to 2.3 times, and 34 that were run with spin 0.2 to 1.9. In semimetals and other hosts with few carriers, 46 gave 0.1 to 3.3 times. That leaves out the cases that we call unresolved and ten whose guests lay in another place, and no larger amount was compared. The functionals share these errors, so their spread is no bound on them.", "lab check": "This method narrowly passed its lab check on crystals. r²SCAN (or PBEsol, for three with moments) was off by a factor of 1.32 on average, where our limit for passing is 1.35, against the measured residual resistivities of 21 crystals with 2 to 26% of vacancies or solutes. It gave 0.6 to 1.3 times the measured value, but 3.5 times for one nitride whose perfect crystal is unstable. It put in the right order all ten pairs that differ only in amount, and whose measured values differ by over 20%. None had interstitials or exchanged atoms, and none was of NiAl, TiN, Ru, Mo, Rh or Ir.", "doubts": ["Some of these results are doubtful; see the notes after them."], "results": {"r²SCAN": {"the residual resistivity, in µΩ·cm": 37.3, "the same from each cell alone, µΩ·cm": [30.7, 31.6, 49.7], "the same from η of 0.2 to 0.6 eV, µΩ·cm": 39.7, "the same for the perfect crystal, which should give zero, µΩ·cm": 2.0, "states at the Fermi level, per eV and atom": 0.4, "the perfect crystal's states there": 0.12}, "PBEsol": {"the residual resistivity, in µΩ·cm": 34.6, "the same from each cell alone, µΩ·cm": [31.1, 28.8, 44.0], "the same from η of 0.2 to 0.6 eV, µΩ·cm": 36.9, "the same for the perfect crystal, which should give zero, µΩ·cm": 1.7, "states at the Fermi level, per eV and atom": 0.46, "the perfect crystal's states there": 0.14}, "LDA": {"the residual resistivity, in µΩ·cm": 33.8, "the same from each cell alone, µΩ·cm": [30.3, 28.2, 42.7], "the same from η of 0.2 to 0.6 eV, µΩ·cm": 36.1, "the same for the perfect crystal, which should give zero, µΩ·cm": 1.7, "states at the Fermi level, per eV and atom": 0.46, "the perfect crystal's states there": 0.14}}, "the methods' range, as % of their mean": 10, "the resistivity over the number of defects for each 100 of all the sites, µΩ·cm": {"r²SCAN": 6.1, "PBEsol": 5.6, "LDA": 5.5}, "the relaxed cells, in PBEsol": {"density, g/cm³": 8.67, "the perfect crystal's density, g/cm³": 8.67, "swelling over the perfect crystal with as many sites, % by volume (unsure by 0.5 points or more)": -2.7, "the largest principal strain of any cell against the perfect crystal, at equal volumes, % (unsure by up to 2 points)": 0.2, "rms move of the atoms from their sites, Å": 0.07, "shortest and typical distance from an atom of the first element to the nearest of the second, Å": {"Si–Si": [2.78, 2.86], "Si–Ru": [2.37, 2.43], "Ru–Ru": [2.33, 2.85]}}, "the first cell": {"vectors, Å": [[-0.02, -11.553, 5.777], [2.884, -5.765, -11.542], [14.452, 2.909, 2.881]], "atoms, Å": [["Si", 4.38, -10.24, -7.26], ["Si", 4.26, -15.93, -4.34], ["Si", 4.39, -12.99, -4.4], ["Si", 4.33, -13.01, -1.41], ["Si", 4.34, -10.13, -4.35], ["Si", 4.36, -10.14, -1.42], ["Si", 4.27, -10.01, 1.49], ["Si", 4.32, -10.11, 4.31], ["Si", 4.36, -7.19, -7.33], ["Si", 4.34, -7.23, -4.34], ["Si", 4.34, -7.22, -1.35], ["Si", 4.3, -7.24, 4.29], ["Si", 4.38, -4.28, -7.22], ["Si", 4.42, -4.32, -4.32], ["Si", 4.33, -4.3, -1.34], ["Si", 7.19, -10.11, -7.34], ["Si", 4.41, -12.99, 1.47], ["Si", 4.34, -1.44, -1.47], ["Si", 4.26, -1.49, 1.43], ["Si", 7.19, -15.73, -4.38], ["Si", 7.2, -12.97, -1.43], ["Si", 7.2, -10.23, -4.37], ["Si", 7.27, -10.1, -1.42], ["Si", 7.25, -10.2, 1.51], ["Si", 7.23, -9.97, 4.33], ["Si", 7.21, -7.21, -7.23], ["Si", 7.21, -7.17, -4.32], ["Si", 7.2, -7.2, -1.41], ["Si", 7.21, -7.26, 1.51], ["Si", 10.02, -12.98, -4.42], ["Si", 7.21, -4.31, -7.17], ["Si", 7.2, -4.34, -1.48], ["Si", 7.17, -4.31, 1.43], ["Si", 7.13, -4.47, 4.29], ["Si", 7.24, -1.43, -1.46], ["Si", 7.25, -1.39, 1.42], ["Si", 10.06, -7.2, -7.21], ["Si", 7.21, -10.08, 7.19], ["Si", 10.06, -12.93, -1.42], ["Si", 10.07, -10.12, -4.26], ["Si", 10.07, -10.09, 1.48], ["Si", 10.08, -7.21, -4.33], ["Si", 10.07, -7.27, -1.46], ["Si", 10.1, -7.21, 1.45], ["Si", 10.03, -7.26, 4.34], ["Si", 12.96, -12.95, -4.31], ["Si", 10.05, -4.25, -7.21], ["Si", 10.0, -4.28, -4.31], ["Si", 10.07, -4.2, -1.47], ["Si", 10.09, -4.32, 1.46], ["Si", 10.09, -4.32, 4.33], ["Si", 10.02, -1.41, -4.24], ["Si", 10.09, -1.4, 1.37], ["Si", 12.98, -7.18, -7.2], ["Si", 10.11, 1.51, 1.36], ["Si", 13.05, -12.96, -1.43], ["Si", 12.98, -10.12, -4.32], ["Si", 12.9, -10.11, -1.44], ["Si", 12.98, -10.1, 1.47], ["Si", 12.92, -10.08, 4.35], ["Si", 12.96, -7.21, -4.31], ["Si", 12.99, -7.21, -1.45], ["Si", 12.97, -7.23, 1.44], ["Si", 13.1, -7.2, 4.35], ["Si", 13.01, -7.23, 7.3], ["Si", 12.99, -4.29, -7.2], ["Si", 12.98, -4.27, -4.32], ["Si", 13.0, -4.3, -1.44], ["Si", 13.0, -4.32, 1.44], ["Si", 13.01, -4.33, 4.33], ["Si", 16.0, -10.12, -4.36], ["Si", 12.95, -1.37, -4.33], ["Si", 12.91, -1.4, -1.44], ["Si", 12.99, -1.39, 1.45], ["Si", 13.01, -1.42, 4.34], ["Si", 13.01, 1.47, 1.42], ["Si", 15.98, -4.21, -7.22], ["Si", 15.89, -10.16, -1.46], ["Si", 15.89, -10.09, 1.45], ["Si", 1.43, -12.94, 1.46], ["Si", 15.92, -7.2, -4.36], ["Si", 15.91, -7.22, -1.46], ["Si", 1.46, -10.11, -1.34], ["Si", 1.48, -10.0, 4.25], ["Si", 15.91, -4.29, -4.34], ["Si", 15.91, -4.31, -1.45], ["Si", 1.47, -7.2, -1.42], ["Si", 1.48, -7.3, 1.48], ["Si", 15.92, -1.42, -4.44], ["Si", 1.45, -4.34, -4.33], ["Si", 1.46, -4.34, -1.41], ["Si", 1.51, -4.26, 1.44], ["Si", 1.45, -1.43, -1.33], ["Ru", 14.42, -2.86, 5.71], ["Ru", -0.01, -11.55, 5.76], ["Ru", 2.87, -14.44, -5.74], ["Ru", 2.9, -14.38, -2.86], ["Ru", 2.84, -11.53, -5.76], ["Ru", 2.87, -11.53, -2.89], ["Ru", 2.92, -11.61, 0.0], ["Ru", 2.9, -11.6, 2.9], ["Ru", 2.86, -8.68, -8.64], ["Ru", 2.91, -8.65, -5.79], ["Ru", 2.88, -8.66, -2.9], ["Ru", 2.9, -8.68, -0.04], ["Ru", 2.89, -8.63, 2.88], ["Ru", 2.91, -5.75, -8.62], ["Ru", 2.88, -5.78, -5.76], ["Ru", 2.9, -5.77, -2.9], ["Ru", 2.84, -5.77, -0.02], ["Ru", 2.9, -5.8, 2.81], ["Ru", 2.87, -2.93, -5.76], ["Ru", 2.86, -2.9, -2.91], ["Ru", 2.89, -2.86, -0.03], ["Ru", 2.92, 0.06, -0.02], ["Ru", 5.73, -14.41, -5.79], ["Ru", 5.74, -14.43, -2.9], ["Ru", 5.77, -11.55, -5.8], ["Ru", 5.74, -11.54, -2.85], ["Ru", 5.77, -11.52, 0.03], ["Ru", 5.76, -11.52, 2.93], ["Ru", 5.76, -8.64, -8.64], ["Ru", 5.79, -8.67, -5.76], ["Ru", 5.75, -8.68, -2.89], ["Ru", 5.82, -8.69, -0.02], ["Ru", 5.78, -8.65, 2.87], ["Ru", 5.75, -8.67, 5.74], ["Ru", 5.85, -5.71, -8.67], ["Ru", 5.74, -5.81, -5.81], ["Ru", 5.74, -5.82, -2.88], ["Ru", 5.83, -5.75, -0.02], ["Ru", 5.72, -5.8, 2.81], ["Ru", 5.76, -2.87, -5.79], ["Ru", 5.73, -2.91, -2.83], ["Ru", 5.81, -2.82, 0.01], ["Ru", 5.81, -2.84, 2.9], ["Ru", 5.75, 0.01, 0.02], ["Ru", 8.65, -14.42, -2.88], ["Ru", 8.63, -11.56, -5.79], ["Ru", 8.65, -11.53, -2.86], ["Ru", 8.65, -11.53, 0.03], ["Ru", 8.67, -11.56, 2.98], ["Ru", 8.64, -8.69, -5.78], ["Ru", 8.6, -8.64, -2.92], ["Ru", 8.66, -8.62, 0.02], ["Ru", 8.69, -8.66, 2.88], ["Ru", 8.66, -8.61, 5.82], ["Ru", 8.68, -5.73, -8.69], ["Ru", 8.66, -5.8, -5.8], ["Ru", 8.68, -5.78, -2.86], ["Ru", 8.7, -5.76, -0.01], ["Ru", 8.67, -5.73, 2.85], ["Ru", 8.66, -2.86, -5.79], ["Ru", 8.61, -2.86, -2.88], ["Ru", 8.66, -2.9, 0.04], ["Ru", 8.67, -2.86, 2.9], ["Ru", 8.62, 0.04, 0.03], ["Ru", 11.51, -14.42, -2.85], ["Ru", 11.56, -11.47, -5.76], ["Ru", 11.53, -11.58, -2.9], ["Ru", 11.52, -11.56, 0.01], ["Ru", 11.56, -11.49, 2.87], ["Ru", 11.52, -8.61, -5.79], ["Ru", 11.55, -8.63, -2.91], ["Ru", 11.57, -8.64, 0.02], ["Ru", 11.57, -8.58, 2.9], ["Ru", 11.59, -8.56, 5.8], ["Ru", 11.55, -5.74, -8.61], ["Ru", 11.53, -5.72, -5.74], ["Ru", 11.54, -5.75, -2.87], ["Ru", 11.55, -5.76, -0.01], ["Ru", 11.54, -5.73, 2.89], ["Ru", 11.55, -5.74, 5.75], ["Ru", 11.54, -2.86, -5.76], ["Ru", 11.57, -2.88, -2.9], ["Ru", 11.58, -2.9, 0.04], ["Ru", 11.55, -2.85, 2.9], ["Ru", 11.59, 0.03, 0.06], ["Ru", 11.54, 0.02, 2.94], ["Ru", 14.38, -14.45, -2.89], ["Ru", 14.41, -11.49, -2.91], ["Ru", 14.4, -11.49, 0.03], ["Ru", 14.46, -11.56, 2.91], ["Ru", 14.42, -8.64, -5.76], ["Ru", 14.43, -8.64, -2.89], ["Ru", 14.46, -8.63, -0.03], ["Ru", 14.43, -8.69, 2.85], ["Ru", 14.45, -8.7, 5.79], ["Ru", 14.42, -5.75, -5.75], ["Ru", 14.45, -5.75, -2.89], ["Ru", 14.45, -5.76, -0.02], ["Ru", 14.41, -5.75, 2.83], ["Ru", 14.42, -5.78, 5.76], ["Ru", 14.41, -2.88, -5.74], ["Ru", 14.45, -2.86, -2.87], ["Ru", 14.46, -2.87, 0.0], ["Ru", 14.43, -2.88, 2.88], ["Ru", 14.48, 0.0, -0.02], ["Ru", 14.4, -0.01, 2.86]]}, "notes_on_the_results": {"doubts": ["In r²SCAN the cells differ so much that the value is over 15% unsure."]}, "run_times": ["relaxations with the learned potential PET-MAD, and not DFT, 4 runs (199 to 212 atoms): 29 to 50 s each on 4 vCPUs (AMD EPYC).", "PBEsol relaxation, in VASP, 4 runs (199 to 212 atoms): 320 to 1,975 s each on 32 vCPUs (AMD EPYC).", "r²SCAN single point with optical matrix elements, in VASP, 6 runs (199 to 212 atoms): 1,211 to 2,257 s each on 32 vCPUs (AMD EPYC).", "PBEsol single point with optical matrix elements, in VASP, 6 runs (199 to 212 atoms): 935 to 2,653 s each on 32 vCPUs (AMD EPYC, Intel Xeon).", "LDA single point with optical matrix elements, in VASP, 6 runs (199 to 212 atoms): 882 to 2,068 s each on 32 vCPUs (AMD EPYC, Intel Xeon)."]}